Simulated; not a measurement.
{"formula": "K2MnF5·H2O", "space_group": "P2_1/m", "property": "a calculation that gave no result", "of": {"calculation": "the vibrations' shifts with pressure"}, "method": {"name": "the vibrations' shifts with pressure, for the crystal as relaxed in r²SCAN+U (U = 1.7 eV on Mn)", "program": "dft"}, "notes": ["The remaining notes are on the crystal's structure and ground state.", "In our tests on five chlorides and bromides, the gap in r²SCAN with a U was up to 1.5 eV too narrow. We have tested no fluoride, whose gap may be several eV too narrow.", "r²SCAN+U can choose the wrong magnetic order, or give one to a crystal that really has none."], "caution": "Some of these results are doubtful; see the notes after them.", "structure": {"cell": {"a": 5.87, "b": 8.254, "c": 6.102, "beta": 96.93}, "sites": [["K", "2e", 0.0853, 0.25, 0.5269], ["K", "2e", 0.4993, 0.25, 0.1023], ["Mn", "2a", 0, 0, 0], ["O", "2e", 0.5661, 0.25, 0.5533], ["H", "4f", 0.3663, 0.6551, 0.3691], ["F", "2e", 0.946, 0.25, 1.0171], ["F", "4f", 0.2016, 0.0112, 0.2639], ["F", "4f", 0.2436, 0.0329, 0.8394]], "relaxed_in": "r²SCAN+U (U = 1.7 eV on Mn)", "starting_structure": "a measured one from the Crystallography Open Database"}, "ground_state": {"method": "r²SCAN+U", "program": "dft", "energy_above_hull_meV_per_atom": 0, "magnetic_order": "antiferromagnetic"}, "notes_on_the_results": {"notes": ["No shifts with pressure are given, since the cell's shape doesn't follow smoothly."]}, "run_times": {"this_calculation": ["r²SCAN+U relaxation in a fixed cell, 9 runs (22 atoms, 126 k-points, spin-polarised): from 37 s (2 steps) to 86 s (6 steps) on 16 vCPUs (AMD EPYC), summing to 9.9 min."]}}